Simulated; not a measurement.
{"formula": "K3CeNp2S6", "space_group": "C2/m", "property": "effective masses", "method": {"name": "r²SCAN+rVV10 without spin–orbit coupling or phonons, as the bare bands' conductivity masses, averaged over each edge's carriers at 300 K", "program": "The DFT code and BoltzTraP2 26.3.1"}, "notes": ["A carrier's mass is the harmonic mean over directions.", "The distance to the next band is the least at one k-point, among the states within 0.1 eV of the edge.", "A density-of-states mass is that of one band with both spins which would hold as many carriers.", "The moments are held in their order, which a real crystal may have lost at 300 K. Another order, even of nearly the same energy, can halve or double a heavy mass.", "Values are capped at 50 mₑ. A heavier mass is only rough, and the interpolation's noise can make it far too light.", "In reality an actinide's 5f bands are much changed by spin–orbit coupling and by correlation, which are left out, so the figures for any edge that is made of them are only a rough guide.", "Coordinates of k are in the reciprocal axes of the conventional cell.", "The remaining notes are on the crystal's structure and ground state.", "r²SCAN leaves the 4f electron of trivalent Ce at the Fermi level, which can make an insulator a metal. A partly filled 4f shell has several states in r²SCAN, and a calculation can end in one that is up to 0.1 eV per atom above the lowest.", "A partly filled 5f shell has several states in r²SCAN, and a calculation can end in one that is up to 0.1 eV per atom above the lowest, with another gap and another ranking of the magnetic orders.", "The ground state's moments on neptunium are the spins alone, without the orbital moments that spin–orbit coupling brings. The real moments on neptunium, and their order, may be quite different, or they may vanish.", "r²SCAN puts the filled 5f levels of neptunium too high and the empty ones too low, so the real gap may be much wider than r²SCAN's.", "r²SCAN+rVV10 can choose the wrong magnetic order, or give one to a crystal that really has none."], "caution": "Some of these results are doubtful; see the notes after them.", "structure": {"cell": {"a": 7.228, "b": 12.524, "c": 7.636, "beta": 108.4}, "sites": [["K", "2a", 0, 0, 0], ["K", "4g", 0, 0.3343, 0], ["Ce", "2d", 0, 0.5, 0.5], ["Np", "4h", 0, 0.1669, 0.5], ["S", "4i", 0.2324, 0, 0.708], ["S", "8j", 0.2379, 0.3315, 0.7084]], "relaxed_in": "r²SCAN+rVV10", "starting_structure": "a calculated one from the Alexandria database"}, "values": {"electron_mass_mₑ": 0.54, "electron_masses_by_direction_mₑ": {"along b": 0.47, "along a": 0.47, "normal to the ab plane": 0.76}, "electron_density_of_states_mass_mₑ": 0.79, "effective_density_of_conduction_states_at_300_K_per_cm3": 1.8e+19, "conduction_bottom_at": "zone-boundary point k = (0.5, 0.5, −0.5)", "distance_to_the_next_conduction_band_of_its_spin_eV": 0.29, "distance_to_the_conduction_bottom_of_the_other_spin_eV": 0.41, "hole_mass_mₑ": "over 50", "hole_masses_by_direction_mₑ": {"at 13° from [10−1]": "over 50", "along b": "over 50", "at 16° from [101]": "over 50"}, "hole_density_of_states_mass_mₑ": 19, "effective_density_of_valence_states_at_300_K_per_cm3": 2.1e+21, "valence_top_at": "Γ", "distance_to_the_next_valence_band_of_its_spin_eV": 0.25, "distance_to_the_valence_top_of_the_other_spin_eV": 2.32}, "ground_state": {"method": "r²SCAN+rVV10", "program": "dft", "energy_above_hull_meV_per_atom": 0, "magnetic_order": "ferromagnetic", "kind_of_order_is_decided_in_this_method": false}, "notes_on_the_results": {"notes": ["The conduction band comes within 0.02 eV of its bottom at the zone-boundary point k = (0, 1, 0) too.", "The valence band comes within 0.02 eV of its top at the zone-boundary point k = (0, 1, 0) too.", "Holes, whose edge lies at Γ: 360 mₑ at 13° from [10−1], 550 along b and 590 at 16° from [101], with a harmonic mean of 480. Their band comes within 0.02 eV of that edge at the zone-boundary point k = (0, 1, 0), where the gap counts as direct. Their density-of-states mass, that of one band with both spins which would hold as many carriers as all their valleys do, is 19.4 mₑ. At the edge's own wavevector, the next band of its spin lies 0.25 eV lower. Among the states within 0.1 eV of the edge, that vertical distance is no smaller. The other spin's edge lies about 2.32 eV lower.", "HSE06 puts a band edge in another valley, so the masses may differ from these.", "The gap of these bands, 0.54 eV, is well under HSE06's, 1.64, so their edges may be other states than the real ones, or have other shapes.", "The conduction band may be cerium's 4f, which r²SCAN misplaces.", "The remaining notes are on the crystal's structure and ground state.", "The magnetic order is undecided, since an order that lay near or below parallel spins in rougher runs has no final run on this structure."], "on_the_method": {"known_error": "We have no test on magnets or on bands as narrow as its holes', whose masses depend strongly on the functional, and whose real carriers often hop as small polarons."}}, "run_times": {"this_property": ["r²SCAN+rVV10 single point with band energies, 5 runs (12 atoms, 5×5×5 k-mesh, spin-polarised): from 10 min (bands at 320 k-points) to 16 min (bands at 92 k-points) on 16 vCPUs (Intel Xeon), summing to 72 min.", "BoltzTraP2, band interpolation and Boltzmann transport (12 atoms, 8 bands, 623 irreducible k-points): 14 s on 4 vCPUs (AMD EPYC).", "Together these used 19 vCPU-hours."]}}